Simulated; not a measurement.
{"fragment": "(CH3)2NNH2", "formula": "C2H8N2", "covered_by": "(Cp)*, 3 in the cell, or 1.9 a nm²", "abbreviations": {"Cp": "cyclopentadienyl, C5H5"}, "face": "Ru(0001)", "about": "Part of a network of reactions for the thermal atomic layer deposition of Ru on itself. The slab was cut from the crystal at rev-vdW-DF2's lattice (a = 2.711, c = 4.276 Å), and is 6.4 Å thick, with its lowest 50% of atoms held. In rev-vdW-DF2's tests of this slab with Cl, CO and an adatom, a finer k-mesh than the energies' moved an energy of adsorption by up to 0.01 eV (0.5%), a wider cell (where the site was the same) by 0.01 eV (0.6%), and more held layers by 0.07 eV (3.3%), where the percentages are of those energies' mean size.", "method": "Plane-wave PAW DFT in our DFT code. rev-vdW-DF2 made the structures and vibrations, from starts that learned potentials proposed, and r²SCAN+rVV10, optB88-vdW and RPBE are single points on those structures. optB88-vdW is close kin to rev-vdW-DF2, so their agreement shows little. RPBE has no dispersion, so it binds large fragments too weakly, to the slab and to each other. A star marks what is adsorbed. Energies are electronic, with no zero-point energy unless they say so. PET-MAD ran with D3 dispersion. The slab is Ru100, with its lowest 50 atoms held, in a cell of 1.59 nm² by 22.5 Å, with a dipole correction. Its k-mesh is 2×2 shifted for structures and 3×3 shifted for energies, which are extrapolated from a Gaussian smearing of 0.2 eV. Each energy had a search for lower electronic states. rev-vdW-DF2's also tested for a magnet, and the other methods have spin only where it found one. In a bond or a structure the slab's atoms are marked (s) and the layer's (l), and z is from the slab's highest atom under the layer alone. Atoms count as bonded within 1.22 times the sum of their covalent radii plus 0.1 Å, and hollows of different stacking aren't told apart. Wavenumbers are with the slab held still, so by the reduced mass the stretch of a bond to one of its atoms is too low, by up to about half where that atom is much the lighter. The layer is held still too, so the stretch of a heavy atom's bond to one of its light atoms can be several times too low. The layer's copies are spectators, and whatever the equation names is added to them. Every structure has that same count, which stay whole on the slab but are arranged anew, and its energy is taken against the layer alone, as its own search arranged it, which needn't be the lowest way. What is added can squeeze the spectators into the rest of a small cell, which can cost more than on a wide face at this coverage. Only a metal atom that is added, bare or in a complex, may bond to spectators, and not if one of its ligands is their like. Any other bond to one counts as another species, and so as another step. Whether such a layer would form, or last at a process's temperature, isn't tested here.", "the_layer_alone_in_rev-vdW-DF2": {"copies_by_their_bonds": {"C to 1 Ru (×5)": 3}}, "known_errors": ["Against 9 binding energies of H, O and small molecules on Ru, Rh and Ir, derived from measurements, the mean absolute error was 0.33 eV (29% of the mean size) in rev-vdW-DF2, 0.49 (43%) in r²SCAN+rVV10, 0.33 (29%) in optB88-vdW and 0.29 (25%) in RPBE. In rev-vdW-DF2, all of them were too strong. RPBE's error is mostly that of NH₃ and two alkanes, which it binds too weakly or not at all. In rev-vdW-DF2, 7 differences between them of over 0.2 eV (0.61 on average) were 25% off, and 100% had the right sign. So rev-vdW-DF2 missed our pass mark (0.2 eV and 25%, with differences under 50% off and 85% right in sign). Trends between faces are barely tested. No measured case had a halogen, a precursor or a large ligand, or was on Mo or a compound.", "That check is of clean faces. Among spectators only two values were checked, water's binding among O on Ru and CO's barrier to burning among O on Rh (with 0.44 of a layer, against the measured 0.5), and the mean absolute error was 0.18 eV (20% of the mean size) in rev-vdW-DF2, 0.33 (37%) in r²SCAN+rVV10, 0.18 (21%) in optB88-vdW and 0.27 (30%) in RPBE. These are too few for a pass.", "A lower arrangement may exist. A fragment that is no step's reactant has seldom had such a start.", "Of 161 random states and tops on covered faces, a search twice as long from another seed found one lower by over 0.1 eV for 29 (18%), by 1.12 eV at most, and only a higher one for 25. It found one for 1 of the 2 that had none.", "In 14 random cases with no spin in the narrower cells, VASP's r²SCAN+rVV10 gave the saddles' heights over their two ends within 0.008 eV of this program's on average (1.0% of their mean size), and 0.04 eV at worst."], "search": "The learned potential PET-MAD relaxed 73 starts, and then 32 changes to the lowest. Another learned potential relaxed the lowest again. DFT relaxed 4 of the proposed structures.", "reaction": "(CH3)2NNH2(g) → (CH3)2NNH2*", "its_energy_eV": {"covered": {"rev-vdW-DF2": -1.28, "r²SCAN+rVV10": -1.53, "optB88-vdW": -1.31, "RPBE": 0.23, "range": "1.76 eV, 162% of their mean size (0.25 eV without RPBE)", "signs": "differ, but only by RPBE's"}, "clean": {"rev-vdW-DF2": -1.81, "r²SCAN+rVV10": -2.06, "optB88-vdW": -1.81, "RPBE": -0.49}}, "rise_from_the_clean_face_eV": {"rev-vdW-DF2": 0.53, "r²SCAN+rVV10": 0.54, "optB88-vdW": 0.49, "RPBE": 0.72, "range": "0.23 eV, 40% of their mean size (0.05 eV without RPBE)", "signs": "agree"}, "in_rev-vdW-DF2": {"bonded": "N to 1 Ru (×2)", "bonded_on_the_clean_face": "N to 1 Ru (×2)", "bonds_to_the_slab_Å": {"N5–Ru(s)": [2.31], "N10–Ru(s)": [2.22]}, "own_bonds_Å": {"C1–N5": 1.48, "N5–C6": 1.47, "N5–N10": 1.48}, "bader_charge_e": 0.12, "bader_charges_e": {"C1": 0.27, "N5": -0.64, "C6": 0.28, "N10": -0.69}, "work_function_eV": {"the_layer_alone": 3.97, "with_it": 3.32}, "wavenumbers_cm-1": "73 101 115 186 208 276 282 351 381 431 496 519 764 913 981 1040 1067 1091 1155 1190 1294 1368 1389 1398 1405 1418 1434 1531 2844 2880 2909 2960 3022 3036 3220 3315", "to_the_nearest_spectators_Å": ["H8–H(l) 2.46", "N10–H(l) 2.53", "H7–H(l) 2.64"], "structure_Å": "C1 0.00 0.00 3.03; H2 -0.23 0.35 4.06; H3 0.75 0.64 2.55; H4 0.39 -1.03 3.06; N5 -1.22 0.00 2.20; C6 -2.26 -0.81 2.87; H7 -3.20 -0.76 2.29; H8 -1.93 -1.85 2.89; H9 -2.43 -0.44 3.90; N10 -1.74 1.37 2.07; H11 -0.94 2.01 2.21; H12 -2.44 1.55 2.80; Ru(s) -0.91 -0.49 -0.04; Ru(s) -2.25 1.82 -0.04; H(l) -0.84 -4.04 2.54; H(l) -2.13 3.82 2.58; H(l) -5.45 0.60 2.53"}, "notes": ["Some of the clean face's values are from a cell of another width."], "run_times": ["a search for a fragment's layers with the learned potential PET-MAD (180 atoms): 3,117 s on 16 vCPUs (AMD EPYC).", "anneals by molecular dynamics, and relaxations with a learned potential, and not DFT (130 atoms): 112 s on one shared H100.", "relaxations with a learned potential, and not DFT, 2 runs (130 to 142 atoms): 1 s each on one shared H100.", "rev-vdW-DF2 relaxation of a slab in our DFT code, 8 runs (130 to 142 atoms): 353 to 1,345 s each on 16 vCPUs (AMD EPYC, Intel Xeon).", "rev-vdW-DF2 single point on a slab in our DFT code, with a search for lower electronic states, 4 runs (130 to 142 atoms): 76 to 1,832 s each on 16 vCPUs (AMD EPYC, Intel Xeon).", "a search for a fragment's poses with the learned potential PET-MAD (112 atoms): 613 s on 16 vCPUs (AMD EPYC).", "a search for a fragment's poses among spectators with the learned potential PET-MAD (142 atoms): 551 s on 16 vCPUs (AMD EPYC).", "r²SCAN+rVV10 single point on a slab in our DFT code, with a search for lower electronic states, 2 runs (130 to 142 atoms): 433 to 596 s each on 16 vCPUs (AMD EPYC, Intel Xeon).", "optB88-vdW single point on a slab in our DFT code, with a search for lower electronic states, 2 runs (130 to 142 atoms): 132 to 402 s each on 16 vCPUs (AMD EPYC, Intel Xeon).", "RPBE single point on a slab in our DFT code, with a search for lower electronic states, 2 runs (130 to 142 atoms): 126 to 298 s each on 16 vCPUs (AMD EPYC, Intel Xeon).", "rev-vdW-DF2 force constants of an adsorbate by finite differences in our DFT code, 2 runs (142 atoms): 2,191 to 3,670 s each on 16 vCPUs (Intel Xeon)."]}